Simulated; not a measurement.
{"subject": "Diffusion of one P adatom on bare Ge(100), with buckled dimers (p(2×2))", "series": ["Adatoms on bare Ge(100), with buckled dimers (p(2×2)), in which the adatom changes", "P adatoms on bare faces of compounds and semiconductors, in which the substrate changes"], "substrate": "The cell has Ge₅₆H₁₆ and one adatom, in 11.31 × 11.31 Å at 90°, and is 25.2 Å high. The slab was cut from the bulk crystal, with 7 atomic layers and an H-capped back. The lowest 2 layers and their H are held. Its lattice constants are r²SCAN+rVV10's. The p(2×2) buckling stands in for the real face's closely related c(4×2). The clean slab was relaxed in each semilocal method, also from one random shake, after which it distorted by up to 0.13 Å in PBEsol (which lowers the cell by 0.02 eV). Each method keeps its own lowest structure, and the others' began from r²SCAN+rVV10's.", "method": {"r²SCAN+rVV10": "Plane-wave PAW in the DFT code, with a cutoff of 510 eV (the middle of a smooth one), 2 × 2 k-points shifted off Γ, Gaussian smearing of 0.01 eV extrapolated to zero, and a dipole correction. Spin is collinear, with a free moment. Each site and saddle is converged to 0.03 eV/Å on DFT's own forces, and each saddle's DFT curvature along its path is negative or nearly zero, unless a doubt says otherwise. Forces had an SCF tolerance of 1e-6 eV an atom, which is looser than the default. Each energy had the default, and the program's search for lower electronic states.", "rev-vdW-DF2": "Converged in the same way in the same cell, with a cutoff of 510 eV. Its points began at r²SCAN+rVV10's, and it had no search of its own for other sites or paths.", "PBEsol": "Converged in the same way in the same cell, with a cutoff of 510 eV. Its points began at r²SCAN+rVV10's, and it had no search of its own for other sites or paths.", "HSE06+D3(BJ)": "Single points on r²SCAN+rVV10's structures, at 510 eV, with the search for lower electronic states. D3 has its published weights, under which its coefficients can jump along a path, so the barriers are HSE06's without it. Only each route's highest saddle was repeated.", "search": "The learned potential PET-MAD-S v1.6.0, corrected to this case's 552 r²SCAN+rVV10 points, proposed the structures. From 19 unlike places it found 29 sites and traced 225 paths between sites. Exchange with the surface's atoms isn't covered. Every energy here is DFT's, but which sites a saddle joins, and the stability of each point in other directions, rest on that corrected potential. Routes that stop at a minimum beneath the surface weren't sought.", "left_out": "The energies have no zero-point or thermal part, and no spin–orbit coupling. The cell is neutral, and the surface has no defects but those named."}, "known_errors": ["Against 87 measured barriers on flat faces, mostly of metals, r²SCAN+rVV10's median error is 26% (0.08 eV), more often too high than too low, which misses our mark of 20%. Between cases that share an adatom or a substrate and differ by over 0.1 eV, it has the right order in 169 of 186 pairs, with a mean error of 47% of the mean difference. The measurements have errors too, and those of different laboratories sometimes differ severalfold. Only 9 of them aren't on metals (Ge(001), Si(001), TiO2(110), graphene), and there the median error is 31% (0.09 eV), or 26% in PBEsol.", "Against 26 measured adsorption energies of metal atoms, nearly all on metals, r²SCAN+rVV10's median error is 26% (0.53 eV; always guessing the measured median gives 15%), and it binds too strongly in 21. That misses our mark of 10%.", "A harder search from other starts, begun on another potential, was made for 19 random cases of this sort (4 slower ones, on the less symmetric faces above all, had not ended, and may do worse). It changed 1 of 18 barriers by over 0.03 eV (+0.12 eV), and 3 more had a value in only one of the searches. Rearranged structures are only met by chance, and it met one over 0.1 eV below the usual search's lowest in 4 of those cases. In one its lowest site was 0.1 eV (3%) lower.", "Thicker or wider slabs of this sort weren't tried with an adatom."], "meanings": "An adsorption energy is from the clean slab and the free atom, and is negative where the atom binds. A barrier for hopping is the highest saddle on the lowest route that was found from the adatom's lowest site to a copy of it, less that site's energy. A structure counts as rearranged, and not as a site, if an atom of the slab has left its place, or if the adatom lies over 2 Å below where it would touch the slab from above (by covalent radii).", "doubts": ["Some of these results are doubtful; see the notes after them."], "energies_eV": {"barrier for hopping, in the easiest direction": {"r²SCAN+rVV10": 0.589, "rev-vdW-DF2": 0.549, "PBEsol": 0.481, "HSE06": 0.652}, "adsorption energy": {"r²SCAN+rVV10": -3.277, "rev-vdW-DF2": -3.44, "PBEsol": -3.592, "HSE06+D3(BJ)": -3.248}, "adsorption energy in the rearranged structure": {"r²SCAN+rVV10": -3.547}}, "not_found": ["r²SCAN+rVV10 has no barrier for hopping in any other direction, as its search was stopped before it had converged both the site and the saddle."], "agreement_between_methods": ["The barrier for hopping spans 0.171 eV among these 4 methods, or 30% of their mean size.", "The adsorption energy spans 0.344 eV among these 4 methods, or 10% of their mean size.", "They agree on the sign of each energy that more than one of them gives."], "routes_in_r²SCAN+rVV10": {"barrier for hopping, in the easiest direction": "The route runs along the dimer rows. On the corrected potential the route has 5 moves, of 0.0, 3.9, 0.1, 4.0 and 0.0 Å, and advances by (-5.7, -5.7) Å. A move of under 0.3 Å is the surface's own rearrangement, such as a dimer's flip."}, "sites_and_saddles_in_r²SCAN+rVV10": {"lowest site": {"nearest_neighbours_A": "1 Ge at 2.34, 1 Ge at 2.37, 1 Ge at 2.38", "height_over_the_clean_slab's_outermost_atom_A": 0.35, "most_displaced_atom_of_the_slab": "Ge, by 0.66 Å", "adatom's_Bader_charge_e": -0.47, "adatom's_Hirshfeld_moment_muB": 0.0, "cell's_moment_muB": 1.0, "highest_filled_and_lowest_empty_level_at_the_sampled_k_points_from_the_vacuum_eV": {"r²SCAN+rVV10": [-4.99, -4.59], "HSE06+D3(BJ)": [-5.07, -4.38]}, "atoms_around_the_adatom_A": "P 0.00 0.00 0.00; Ge -2.13 -0.45 -0.86; Ge -0.14 0.20 -2.36; Ge 0.43 2.19 -0.85; Ge 1.36 -1.36 -3.46; Ge -1.24 4.03 -0.31; Ge -4.00 1.19 -0.82"}, "saddle of the hop in the easiest direction": {"energy_over_the_lowest_site_eV": 0.589, "nearest_neighbours_A": "1 Ge at 2.18, 1 Ge at 2.34", "height_over_the_clean_slab's_outermost_atom_A": -0.25, "most_displaced_atom_of_the_slab": "Ge, by 1.11 Å, with its neighbours 1 Ge at 2.47, 1 Ge at 2.51, 1 Ge at 2.56 Å", "adatom's_Bader_charge_e": -0.48, "adatom's_Hirshfeld_moment_muB": 0.0, "adatom's_rough_share_of_the_motion_along_the_path": 0.56, "atoms_around_the_adatom_A": "P 0.00 0.00 0.00; Ge 2.03 -0.78 -0.08; Ge -0.76 -1.73 -1.38; Ge 2.55 1.31 -1.38; Ge -2.09 -0.18 -2.77; Ge -1.62 -3.45 0.29; Ge 0.84 2.65 -2.67; Ge -3.40 1.39 -1.38; Ge -2.45 3.08 0.26; Ge 0.81 -2.92 -2.87"}, "other site 1": {"energy_over_the_lowest_site_eV": 0.11, "nearest_neighbours_A": "1 Ge at 2.35, 1 Ge at 2.36, 1 Ge at 2.37", "height_over_the_clean_slab's_outermost_atom_A": 0.36, "most_displaced_atom_of_the_slab": "Ge, by 1.06 Å, with its neighbours 1 Ge at 2.51, 1 Ge at 2.53, 1 Ge at 2.55 Å", "adatom's_Bader_charge_e": -0.5, "adatom's_Hirshfeld_moment_muB": 0.0, "atoms_around_the_adatom_A": "P 0.00 0.00 0.00; Ge -2.19 -0.33 -0.80; Ge -0.11 0.16 -2.35; Ge 0.43 2.18 -0.82; Ge 1.40 -1.38 -3.46; Ge -1.24 4.00 -0.31"}, "other site 2": {"energy_over_the_lowest_site_eV": 0.148, "nearest_neighbours_A": "1 Ge at 2.35, 1 Ge at 2.36, 1 Ge at 2.37", "height_over_the_clean_slab's_outermost_atom_A": 0.36, "most_displaced_atom_of_the_slab": "Ge, by 1.05 Å, with its neighbours 1 Ge at 2.50, 1 Ge at 2.52, 1 Ge at 2.53 Å", "adatom's_Bader_charge_e": -0.47, "adatom's_Hirshfeld_moment_muB": -0.01, "cell's_moment_muB": 1.0, "highest_filled_and_lowest_empty_level_at_the_sampled_k_points_from_the_vacuum_eV": {"r²SCAN+rVV10": [-5.0, -4.49]}, "atoms_around_the_adatom_A": "P 0.00 0.00 0.00; Ge -0.31 -2.18 -0.82; Ge 2.14 0.47 -0.86; Ge 0.18 -0.13 -2.36; Ge -1.38 1.39 -3.44; Ge 3.98 -1.19 -0.82; Ge -2.51 -2.87 -1.86"}, "rearranged structure": {"energy_over_the_lowest_site_eV": -0.27, "nearest_neighbours_A": "1 Ge at 2.38, 1 Ge at 2.39, 1 Ge at 2.40", "height_over_the_clean_slab's_outermost_atom_A": -0.38, "most_displaced_atom_of_the_slab": "Ge, by 2.20 Å, with its neighbours 1 Ge at 2.49, 1 Ge at 2.55, 1 Ge at 2.65 Å", "adatom's_Bader_charge_e": -0.55, "adatom's_Hirshfeld_moment_muB": 0.04, "cell's_moment_muB": 1.0, "highest_filled_and_lowest_empty_level_at_the_sampled_k_points_from_the_vacuum_eV": {"r²SCAN+rVV10": [-5.11, -4.68]}, "atoms_around_the_adatom_A": "P 0.00 0.00 0.00; Ge 1.75 1.07 -1.22; Ge -1.10 -1.71 -1.25; Ge -1.62 1.76 -0.14; Ge -2.41 -0.41 -2.84; Ge 0.51 2.31 -2.91; Ge 2.77 2.71 0.42; Ge -2.75 -2.79 0.36; Ge -3.73 0.97 -1.23; Ge 0.42 -3.23 -2.52; Ge 3.23 -0.43 -2.54; Ge -1.10 3.87 1.08; Ge -0.91 3.76 -1.56"}}, "clean_surface": {"band_edges_on_a_Γ_centred_2x2_mesh_from_the_vacuum_eV": {"r²SCAN+rVV10": [-4.95, -4.65], "HSE06+D3(BJ)": [-5.05, -4.41]}, "the_same_at_the_k_points_of_the_adatom's_runs,_which_can_miss_the_edges": {"r²SCAN+rVV10": [-5.0, -4.58], "HSE06+D3(BJ)": [-5.1, -4.34]}}, "free_atom": {"moment_muB": {"r²SCAN+rVV10": 3.0, "rev-vdW-DF2": 3.0, "PBEsol": 3.0, "HSE06+D3(BJ)": 3.0}}, "notes_on_the_results": {"doubts": ["The search in r²SCAN+rVV10 ended with a site or path that DFT hadn't converged and that might change a barrier.", "The search in r²SCAN+rVV10 stopped at its limit of paths or time, with rival routes untraced, so a barrier may be too high, and the direction that is called the easiest is only the easiest that was found.", "r²SCAN+rVV10 converged on a lower minimum than the one given, which the search's last paths don't include, so it may have missed a lower site.", "The search met a structure in which the atom has gone beneath the surface, or displaced or reacted with its atoms, and which is 0.27 eV lower in r²SCAN+rVV10. So any barriers are those of a metastable adatom, and the barrier to that structure, which wasn't calculated, may be lower.", "In r²SCAN+rVV10 a path between sites that is lower than the hop leads down into a rearranged structure, on the corrected potential. It wasn't counted as a hop, so the atom may well sink or react before it hops, and no rates are given.", "In r²SCAN+rVV10 the saddle of the hop in the easiest direction and other site 1 have partly filled or nearly touching levels, so the energy and moment there may depend on the cell and the k-mesh, and no polaron was sought.", "In HSE06+D3(BJ) the saddle of the hop in the easiest direction has partly filled or nearly touching levels, so the energy and moment there may depend on the cell and the k-mesh, and no polaron was sought."]}, "run_times": ["r²SCAN+rVV10 relaxation of a clean slab (72 atoms): 146 s on 16 vCPUs (AMD EPYC).", "search for sites and paths on the learned potential PET-MAD-S v1.6.0 (73 atoms): 655 s on 8 vCPUs (Intel Xeon).", "r²SCAN+rVV10 single points that steer the search in the DFT code, 117 runs (73 atoms): 12 to 44 s each on one H100.", "search for sites and paths on the learned potential PET-MAD-S v1.6.0, corrected to the DFT points so far (73 atoms): 3,678 s on 8 vCPUs (AMD EPYC).", "search for sites and paths on the learned potential PET-MAD-S v1.6.0, corrected to the DFT points so far, 15 runs (73 atoms): 2,408 to 12,399 s each on 16 vCPUs (AMD EPYC, Intel Xeon).", "r²SCAN+rVV10 points that settle a minimum, and its search for lower states, in the DFT code, 21 runs (73 atoms): 40 to 189 s each on one H100.", "r²SCAN+rVV10 points that settle a saddle, and its search for lower states, in the DFT code, 25 runs (73 atoms): 38 to 201 s each on one H100.", "r²SCAN+rVV10 single point of a clean slab, with the search for lower states, in the DFT code (72 atoms): 133 s on 16 vCPUs (AMD EPYC).", "r²SCAN+rVV10 states of a free atom in the DFT code (1 atoms): 63 s on 8 vCPUs (AMD EPYC).", "r²SCAN+rVV10 single point of a clean slab, for its band edges, in the DFT code (72 atoms): 8 s on one H100.", "r²SCAN+rVV10 single points for the adatom's vibrations in the DFT code, 2 runs (73 atoms): 20 to 35 s each on one H100.", "rev-vdW-DF2 relaxation of a clean slab, 2 runs (72 atoms): 37 to 147 s each on 16 vCPUs (AMD EPYC).", "rev-vdW-DF2 single point of a clean slab, with the search for lower states, in the DFT code (72 atoms): 95 s on 16 vCPUs (AMD EPYC).", "rev-vdW-DF2 states of a free atom in the DFT code (1 atoms): 55 s on 8 vCPUs (AMD EPYC 9755).", "rev-vdW-DF2 points that settle a saddle, and its search for lower states, in the DFT code, 2 runs (73 atoms): 41 to 43 s each on one H100.", "rev-vdW-DF2 points that settle a minimum, and its search for lower states, in the DFT code, 3 runs (73 atoms): 29 to 51 s each on one H100.", "PBEsol relaxation of a clean slab, 2 runs (72 atoms): 24 to 127 s each on 16 vCPUs (AMD EPYC).", "PBEsol single point of a clean slab, with the search for lower states, in the DFT code (72 atoms): 81 s on 16 vCPUs (AMD EPYC).", "PBEsol states of a free atom in the DFT code (1 atoms): 15 s on 8 vCPUs (AMD EPYC).", "PBEsol points that settle a saddle, and its search for lower states, in the DFT code, 2 runs (73 atoms): 48 to 59 s each on one H100.", "PBEsol points that settle a minimum, and its search for lower states, in the DFT code, 3 runs (73 atoms): 26 to 39 s each on one H100.", "HSE06+D3(BJ) single point of a clean slab, with the search for lower states, in the DFT code (72 atoms): 41 s on one H200.", "HSE06+D3(BJ) states of a free atom in the DFT code (1 atoms): 77 s on 8 vCPUs (Intel Xeon).", "HSE06+D3(BJ) single point of a clean slab, for its band edges, in the DFT code (72 atoms): 12 s on one H200.", "HSE06+D3(BJ) single points, with the search for lower states, in the DFT code (73 atoms): 82 s on one H100."]}